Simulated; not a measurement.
{"series": "The resistivity of foreign atoms on the Y site of YAl", "what_changes": "the foreign element", "about": "These values are gathered from the members' own records, and the series may have further members that aren't given here. A pair of members is compared in the methods that have both. The methods disagree on it if two put it in opposite orders, each by more than any stated margin, and it's otherwise too close to tell if one is within that margin. Signs are counted likewise. A percentage is null where the mean size is within the margin. Agreement between methods doesn't show that they're right.", "quantities": [{"quantity": "the added resistivity in the dilute limit, in µΩ·cm per at.%, as a mean over directions", "methods_and_checks": ["The cold residual resistivity of a lone relaxed defect, by plane-wave PAW DFT, with no spin–orbit coupling. This method passed its lab check on elemental metals. The main method differed from the measured residual resistivities of 67 solutes and vacancies, in 12 elemental metals, by 30% on average, where our limit for passing is 35%. The 6 vacancies were off by a factor of 1.6 on average (5 too high), and the 12 solutes in cobalt by a factor of 1.6 on average (11 too low). The worst was a magnetic solute, too low by a factor of 4.9 in r²SCAN, but within a quarter in three other functionals. The main method differed from 6 less certain values, among them Ru's only two, by a factor of 2.3 on average. We found no measurement for Rh, Ir or a compound."], "members": [{"member": "O in a hole 3.7 Å from a vacancy on the Y site"}, {"member": "Cl bound to a vacancy on the Y site"}]}]}